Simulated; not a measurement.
{"material": "amorphous B₀.₆Si₀.₄O₁.₄₆N₀.₁₆ on 4H-SiC", "family": "amorphous insulators on GaN and silicon carbide", "design": {"channel": "4H-SiC", "host": "B", "guest": "Si", "share": 0.4, "nitrogen": 0.1}, "what": "band alignment of amorphous B₀.₆Si₀.₄O₁.₄₆N₀.₁₆ on 4H-SiC(0001)", "method": "The line-up is the mean of 10 stacks in r²SCAN, and the insulator's edges are the median of 6 vibrating cells in dielectric-dependent PBE0. All were quenched with the learned potential PET-MAD. The channel's edges are HSE06's, with spin–orbit coupling. The code is our DFT code, but for the channel's lattice and spin–orbit shift and the permittivity, which are VASP's. The interfaces are abrupt, with no interlayer. A stack has a gap if r²SCAN gives it over 0.3 eV at its one k-point. The others are averaged in, and the barriers are unsound if they are the majority. The optical permittivity is from r²SCAN in VASP.", "check_against_measurements": {"summary": "Barriers for holes were compared with 18 photoemission values from three groups, mostly of simple oxides on GaN. A change of insulator within one group's values was 0.63 eV off, against 1.03 eV for predicting no change, but among the metal oxides alone it was hardly better than predicting no change. Barriers for electrons failed the same check (1.6 eV off, no better than no change), and oxynitrides, the interface's own dipole and the other properties are unchecked.", "properties": {"barrier for holes": {"bar": "missed, with an error in a change of 0.63 eV, where 0.5 was allowed and predicting no change gives 1.03", "least_change_taken_as_resolved": "0.65 eV"}}, "failed": {"barrier for electrons": "an error in a change of 1.63 eV, against a bar of 0.50 and 1.60 for predicting no change"}}, "known_limit": "Against 12 measured cases on GaN and SiC, ten of this method's conduction edges were within about 0.8 eV, as often high as low. MgO's was about 3 eV too low, and that of an oxide of Al and Ti 1.5 eV too high. So a change in the barrier for electrons between insulators was no better than predicting none.", "caveats": ["By our own rule, a cell is partly crystallised if its cations' strongest Bragg peak is over half a perfect crystal's. Glassy ones have 0.15 to 0.4 of it, and some lie between.", "The hybrid's gaps of these glasses can miss those of real films by about 2 eV either way. Silica's is 9.9 eV against a measured 8.9 (Afanas'ev and Stesmans, 2000), and MgO's barriers on GaN are 2.3 eV for holes and 0.1 for electrons, against a measured 1.2 and 2.8 (Supardan and colleagues, 2019)."], "percent_of_stacks_with_a_gap": 90.0, "channel_gap_ev": 3.137, "values": {"electron_barrier_ev": 3.603, "hole_barrier_ev": 2.552, "insulator_gap_ev": 9.292, "density_g_cm3": 1.943, "optical_permittivity": 2.163}, "standard_errors_of_sampling": {"electron_barrier_ev": 0.171, "hole_barrier_ev": 0.189, "insulator_gap_ev": 0.061, "density_g_cm3": 0.007, "optical_permittivity": 0.007}, "partly_crystallised_but_counted_with_the_rest": {"stacks": "0 of 10", "cells_of_the_glass": "0 of 6"}, "definitions": "The barrier for holes is the channel's valence edge less the insulator's, and that for electrons is the insulator's conduction edge less the channel's. By our own rule, the glass's valence edge passes over one filled level for every 20 anions, which in oxides usually puts it 0.2 to 0.7 eV under the highest, and with nitrogen can put it further. Its conduction edge passes over up to as many empty levels that are spread over fewer than ten atoms.", "run_times": ["r²SCAN and HSE06 on the channel's crystal in our DFT code (8 atoms): 8 s on 16 vCPUs (Intel Xeon).", "melt, quench and vibrations of the glass with PET-MAD, 6 runs (131 atoms): 1,328 to 3,482 s each on 4 vCPUs (AMD EPYC, Intel Xeon).", "r²SCAN relaxation of the glass in our DFT code, 6 runs (131 atoms): 194 to 590 s each on 16 vCPUs (Intel Xeon).", "levels of the glass in our DFT code, once with HSE06 and twice with dielectric-dependent PBE0, 6 runs (131 atoms): 362 to 572 s each on 16 vCPUs (Intel Xeon).", "melt and quench of the insulator on the channel with PET-MAD, 10 runs (297 atoms): 783 to 3,584 s each on 16 vCPUs (AMD EPYC, Intel Xeon).", "r²SCAN relaxation of the stack in our DFT code, 10 runs (393 atoms): 177 to 588 s each on 16 vCPUs (Intel Xeon)."]}